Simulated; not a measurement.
{"formula": "K3Bi2PuS6", "space_group": "C2/m", "property": "Bader charges", "method": {"name": "r²SCAN+rVV10, with Bader's analysis of the density", "program": "our DFT code", "known_error": "In our tests on over 100 crystals, our DFT code's and VASP's mean charges of an element differed by 0.01 e in the median, and by about 0.3 e at most, in perchlorates, where our DFT code's match a calculation with all the electrons."}, "notes": ["A Bader charge is not an oxidation state: in a salt it's usually smaller, and in an alloy it also counts how the atoms share the space.", "Our own script averages the atoms' charges, and gives any maximum of the density on a bond between two like atoms of a non-metal or metalloid to those atoms.", "The values leave out spin–orbit coupling.", "The remaining notes are on the crystal's structure and ground state.", "A partly filled 5f shell has several states in r²SCAN, and a calculation can end in one that is up to 0.1 eV per atom above the lowest, with another gap and another ranking of the magnetic orders.", "r²SCAN puts the filled 5f levels of plutonium too high and the empty ones too low, so the real gap may be much wider than r²SCAN's.", "The ground state's two gaps alone don't show whether spin–orbit coupling has inverted the bands.", "With spin–orbit coupling a gap in r²SCAN+rVV10 is usually too narrow, unless the bands are inverted, so it needn't be nearer the real one than the gap without.", "r²SCAN+rVV10 can choose the wrong magnetic order, or give one to a crystal that really has none."], "caution": "The crystal's structure or ground state is in some doubt; see the notes after the results.", "structure": {"cell": {"a": 7.156, "b": 12.364, "c": 7.662, "beta": 108.19}, "sites": [["K", "2a", 0, 0, 0], ["K", "4g", 0, 0.3312, 0], ["Bi", "4h", 0, 0.1665, 0.5], ["Pu", "2d", 0, 0.5, 0.5], ["S", "4i", 0.2389, 0, 0.713], ["S", "8j", 0.2359, 0.3348, 0.7104]], "relaxed_in": "r²SCAN+rVV10", "starting_structure": "a calculated one from the Alexandria database"}, "values": {"mean_charges_e": {"K": 0.8, "Bi": 1.38, "Pu": 1.83, "S": -1.17}, "mean_basin_volumes_Å3": {"K": 20.9, "Bi": 22.2, "Pu": 20.9, "S": 32.3}}, "ground_state": {"method": "r²SCAN+rVV10", "program": "our DFT code", "energy_above_hull_meV_per_atom": 0, "magnetic_order": "antiferromagnetic"}, "notes_on_the_results": {"notes": ["The remaining notes are on the crystal's structure and ground state.", "The ground state's moments on plutonium are the spins alone, without the orbital moments that spin–orbit coupling brings. The real moments on plutonium, and their order, may be quite different, or they may vanish."]}, "run_times": {"this_property": ["Our DFT code, r²SCAN+rVV10 single point with Bader charges (24 atoms, 64 k-points, spin-polarised): 3.5 min on 16 vCPUs (Intel Xeon)."]}}